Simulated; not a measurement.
{"formula": "C15H10F3N5O2", "space_group": "P-1", "property": "electric field gradients and quadrupole couplings", "method": {"name": "r²SCAN+rVV10", "program": "dft", "known_error": "In our tests on 74 crystals, 83 quadrupole couplings of various elements lay typically 10% from the measured ones, and within 25% four times in five, though small ones can be far off."}, "notes": ["The gradients are for atoms at rest. Vzz is the tensor's principal value of largest size. A coupling is the size of eQVzz/h, for the isotope's tabulated quadrupole moment Q (Stone, IAEA, INDC(NDS)-0833, 2021). A site's number counts its element's sites in the structure's order.", "Our tests had no ²H, and no ¹⁴N in a molecule. Where water or a CH₃, NH₃ or NH₄ group turns, a measured coupling is an average, and can be far smaller."], "caution": "Some of these results are doubtful; see the notes after them.", "values": {"sites": {"C1": {"Vzz_1e21_V_per_m2": 3.83, "asymmetry": 0.19}, "C2": {"Vzz_1e21_V_per_m2": 1.3, "asymmetry": 0.85}, "C3": {"Vzz_1e21_V_per_m2": 3.04, "asymmetry": 0.12}, "C4": {"Vzz_1e21_V_per_m2": 2.68, "asymmetry": 0.27}, "C5": {"Vzz_1e21_V_per_m2": 3.67, "asymmetry": 0.49}, "C6": {"Vzz_1e21_V_per_m2": 2.78, "asymmetry": 0.37}, "C7": {"Vzz_1e21_V_per_m2": -3.04, "asymmetry": 0.57}, "C8": {"Vzz_1e21_V_per_m2": 3.12, "asymmetry": 0.08}, "C9": {"Vzz_1e21_V_per_m2": 3.17, "asymmetry": 0.07}, "C10": {"Vzz_1e21_V_per_m2": -2.08, "asymmetry": 0.46}, "C11": {"Vzz_1e21_V_per_m2": 2.69, "asymmetry": 0.21}, "C12": {"Vzz_1e21_V_per_m2": 2.58, "asymmetry": 0.24}, "C13": {"Vzz_1e21_V_per_m2": 1.42, "asymmetry": 0.65}, "C14": {"Vzz_1e21_V_per_m2": -3.95, "asymmetry": 0.06}, "C15": {"Vzz_1e21_V_per_m2": -0.85, "asymmetry": 0.48}, "H1": {"Vzz_1e21_V_per_m2": 2.66, "asymmetry": 0.06, "isotope": "2H", "quadrupole_coupling_size_MHz": 0.184, "highest_NQR_line_MHz": 0.141}, "H2": {"Vzz_1e21_V_per_m2": 2.82, "asymmetry": 0.04, "isotope": "2H", "quadrupole_coupling_size_MHz": 0.195, "highest_NQR_line_MHz": 0.148}, "H3": {"Vzz_1e21_V_per_m2": 2.9, "asymmetry": 0.05, "isotope": "2H", "quadrupole_coupling_size_MHz": 0.2, "highest_NQR_line_MHz": 0.153}, "H4": {"Vzz_1e21_V_per_m2": 2.8, "asymmetry": 0.07, "isotope": "2H", "quadrupole_coupling_size_MHz": 0.193, "highest_NQR_line_MHz": 0.148}, "H5": {"Vzz_1e21_V_per_m2": 2.89, "asymmetry": 0.06, "isotope": "2H", "quadrupole_coupling_size_MHz": 0.2, "highest_NQR_line_MHz": 0.153}, "H6": {"Vzz_1e21_V_per_m2": 2.97, "asymmetry": 0.07, "isotope": "2H", "quadrupole_coupling_size_MHz": 0.205, "highest_NQR_line_MHz": 0.158}, "H7": {"Vzz_1e21_V_per_m2": 2.86, "asymmetry": 0.06, "isotope": "2H", "quadrupole_coupling_size_MHz": 0.198, "highest_NQR_line_MHz": 0.151}, "H8": {"Vzz_1e21_V_per_m2": 2.89, "asymmetry": 0.06, "isotope": "2H", "quadrupole_coupling_size_MHz": 0.2, "highest_NQR_line_MHz": 0.153}, "H9": {"Vzz_1e21_V_per_m2": 2.81, "asymmetry": 0.2, "isotope": "2H", "quadrupole_coupling_size_MHz": 0.194, "highest_NQR_line_MHz": 0.155}, "H10": {"Vzz_1e21_V_per_m2": 3.5, "asymmetry": 0.13, "isotope": "2H", "quadrupole_coupling_size_MHz": 0.242, "highest_NQR_line_MHz": 0.189}, "O1": {"Vzz_1e21_V_per_m2": -21.3, "asymmetry": 0.78, "isotope": "17O", "quadrupole_coupling_size_MHz": 13.2, "highest_NQR_line_MHz": 3.61}, "O2": {"Vzz_1e21_V_per_m2": -21.3, "asymmetry": 0.83, "isotope": "17O", "quadrupole_coupling_size_MHz": 13.2, "highest_NQR_line_MHz": 3.58}, "N1": {"Vzz_1e21_V_per_m2": -1.89, "asymmetry": 0.7, "Vzz_axis": "at 60° to its shortest bond (to O)", "isotope": "14N", "quadrupole_coupling_size_MHz": 0.935, "highest_NQR_line_MHz": 0.864}, "N2": {"Vzz_1e21_V_per_m2": -6.89, "asymmetry": 0.46, "Vzz_axis": "at 86° to its shortest bond (to N)", "isotope": "14N", "quadrupole_coupling_size_MHz": 3.41, "highest_NQR_line_MHz": 2.95}, "N3": {"Vzz_1e21_V_per_m2": -8.02, "asymmetry": 0.15, "Vzz_axis": "at 56° to its shortest bond (to C)", "isotope": "14N", "quadrupole_coupling_size_MHz": 3.97, "highest_NQR_line_MHz": 3.12}, "N4": {"Vzz_1e21_V_per_m2": -8.86, "asymmetry": 0.76, "Vzz_axis": "at 35° to its shortest bond (to C)", "isotope": "14N", "quadrupole_coupling_size_MHz": 4.38, "highest_NQR_line_MHz": 4.12}, "N5": {"Vzz_1e21_V_per_m2": -5.66, "asymmetry": 0.59, "Vzz_axis": "at 88° to the line to its nearest atom, an H", "isotope": "14N", "quadrupole_coupling_size_MHz": 2.8, "highest_NQR_line_MHz": 2.51}, "F1": {"Vzz_1e21_V_per_m2": 27.4, "asymmetry": 0.05}, "F2": {"Vzz_1e21_V_per_m2": 27.4, "asymmetry": 0.05}, "F3": {"Vzz_1e21_V_per_m2": 27.4, "asymmetry": 0.07}}}, "structure": {"cell": {"a": 5.843, "b": 8.471, "c": 14.524, "alpha": 82.05, "beta": 79.39, "gamma": 83.01}, "sites": [["C", "2i", 0.0143, 0.1431, 0.155], ["C", "2i", 0.0376, 0.9768, 0.1675], ["C", "2i", 0.038, 0.7158, 0.5273], ["C", "2i", 0.0733, 0.9323, 0.6139], ["C", "2i", 0.1058, 0.0983, 0.8776], ["C", "2i", 0.1542, 0.774, 0.8941], ["C", "2i", 0.1638, 0.0677, 0.3486], ["C", "2i", 0.1971, 0.2847, 0.433], ["C", "2i", 0.1732, 0.8227, 0.5517], ["C", "2i", 0.2042, 0.8846, 0.2221], ["C", "2i", 0.2992, 0.1762, 0.3702], ["C", "2i", 0.3047, 0.8592, 0.9319], ["C", "2i", 0.3292, 0.7355, 0.2135], ["C", "2i", 0.3635, 0.4201, 0.6878], ["C", "2i", 0.4715, 0.7175, 0.2827], ["H", "2i", 0.0883, 0.2283, 0.8742], ["H", "2i", 0.1248, 0.2121, 0.1824], ["H", "2i", 0.1162, 0.6338, 0.4765], ["H", "2i", 0.1747, 0.0209, 0.63], ["H", "2i", 0.3027, 0.3676, 0.4518], ["H", "2i", 0.321, 0.6539, 0.1638], ["H", "2i", 0.3549, 0.8248, 0.5187], ["H", "2i", 0.4829, 0.1729, 0.3395], ["H", "2i", 0.4362, 0.1377, 0.9915], ["H", "2i", 0.5185, 0.6726, 0.9822], ["O", "2i", -0.0028, 0.463, 0.1083], ["O", "2i", 0.3423, 0.5269, 0.9335], ["N", "2i", 0.1659, 0.6027, 0.9072], ["N", "2i", 0.2763, 0.9431, 0.2943], ["N", "2i", 0.2663, 0.0215, 0.925], ["N", "2i", 0.4407, 0.8422, 0.3315], ["N", "2i", 0.4789, 0.7925, 0.9759], ["F", "2i", 0.1376, 0.3904, 0.7104], ["F", "2i", 0.3853, 0.5513, 0.7269], ["F", "2i", 0.4051, 0.4586, 0.5933]], "relaxed_in": "r²SCAN+rVV10", "starting_structure": "a measured one from the Crystallography Open Database"}, "ground_state": {"method": "r²SCAN+rVV10", "program": "dft", "energy_above_hull_meV_per_atom": 368, "magnetic_order": "none"}, "notes_on_the_results": {"notes": ["By Löwdin's projections, N2's p orbital along the axis of Vzz holds 1.48 electrons, and the two across it 1.13 each on average; N3's p orbital along the axis of Vzz holds 1.57 electrons, and the two across it 1.18 each on average; N4's p orbital along the axis of Vzz holds 1.53 electrons, and the two across it 1.11 each on average. These counts move charge from anions to cations, so they compare only between sites with like neighbours, and to about 0.03 electron. In our tests such counts followed large changes of a gradient, but not always those of about 10%.", "Where the asymmetry is near 1, Vzz's sign and axis say little.", "The remaining notes are on the crystal's structure and ground state.", "Its volume ends 6% smaller than in the measured structure from which it began. The calculation leaves out thermal and zero-point expansion.", "In our tests on crystals of molecules, so narrow a gap in r²SCAN+rVV10 was typically 25 to 40% narrower than HSE06's, which may itself be too narrow."]}, "run_times": {"this_property": ["r²SCAN+rVV10 single point with electric field gradients (70 atoms, 60 k-points): 1.9 min on 16 vCPUs (Intel Xeon).", "r²SCAN+rVV10 single point (70 atoms, 60 k-points): 74 s on 16 vCPUs (Intel Xeon).", "Together these used 50 vCPU-minutes."]}}